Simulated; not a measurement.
{"formula": "La2Ge2Se", "space_group": "R-3m", "property": "relaxed structure and formation energy", "method": {"name": "r²SCAN+rVV10", "program": "dft", "known_error": "On compounds with a large volume per atom in our tests, it missed measured formation enthalpies by 0.06 eV per atom and volumes by 1.7% on average. Its competing phases and elements may have used any of our builds. Put on one zero, their energies agreed within 0.13 meV per atom in nine of ten, but about one magnetic run in fifty ended in another state."}, "notes": ["A learned potential took the relaxation's first steps, and DFT finished it. No distortion of lower symmetry was looked for, except any that an order of spins or orbitals brings, so the crystal may be unstable against one.", "The hull is built from a list of measured and predicted phases of these elements, in the same method. Most of those were relaxed by a learned potential and then loosely by DFT, which in a few left the potential's cell as it was.", "The states at the Fermi level are averaged over about 0.1 eV.", "The formation energy is relative to double hcp La, diamond Ge and trigonal Se.", "Our list of phases has no other structure of this formula, so none was compared."], "values": {"formation_energy_eV_per_atom": -1.398, "energy_above_hull_meV_per_atom": 7, "cohesive_energy_eV_per_atom": 5.25, "band_gap_eV": 0.0, "states_at_fermi_level_per_eV_per_atom": 0.39, "unenhanced_sommerfeld_coefficient_mJ_per_K2_per_mol_of_atoms": 0.92, "density_g_per_cm3": 6.49, "volume_Å3_per_atom": 25.7, "magnetic_order": "none", "dimensions_of_bonding": 3, "is_polar": false, "nearest_neighbours_Å": {"Ge–Ge": 2.52, "La–Se": 3.12}, "neighbours": {"La": "3 Se at 3.12 Å and 6 Ge (3 at 3.16 and 3 at 3.34 Å)", "Ge": "3 Ge at 2.52 Å and 6 La (3 at 3.16 and 3 at 3.34 Å)", "Se": "6 La at 3.12 Å [SeLa₆ octahedron]"}, "lowest_mixture_of_other_formulas": [{"formula": "La6Ge11", "space_group": "P2_1/c", "share_of_atoms": 0.557, "formation_energy_eV_per_atom": -0.832, "structure_is_from": "the Materials Project"}, {"formula": "La10Ge3Se7", "space_group": "C2/m", "share_of_atoms": 0.262, "formation_energy_eV_per_atom": -1.968, "structure_is_by_analogy": true}, {"formula": "La2Se3", "space_group": "Pnma", "share_of_atoms": 0.18, "formation_energy_eV_per_atom": -2.356, "structure_is_by_analogy": true}], "energy_above_that_mixture_meV_per_atom": 7}, "structure": {"cell": {"a": 4.339, "c": 23.641}, "sites": [["La", "6c", 0, 0, 0.4123], ["Ge", "6c", 0, 0, 0.1725], ["Se", "3a", 0, 0, 0]], "relaxed_in": "r²SCAN+rVV10", "before_relaxation": {"source": "a calculated one from the Alexandria database", "space_group": "R-3m", "cell": {"a": 4.382, "c": 23.645}, "sites": [["La", "6c", 0, 0, 0.4123], ["Ge", "6c", 0, 0, 0.1726], ["Se", "3a", 0, 0, 0]]}}, "notes_on_the_results": {"notes": ["Through its 3 Se, La shares edges with 3 La, and corners with 9 La (La–Se–La 88 to 180°). That count leaves out Ge.", "The relaxed crystal is itself among the listed phases, one from Alexandria.", "No lower state came from starting with parallel spins."]}, "run_times": {"relaxation_and_ground_state": ["The learned potential PET-MAD, first guess at the structure, which DFT may not use (5 atoms): 9 s on 4 vCPUs (Intel Xeon).", "r²SCAN+rVV10 single point, 5 runs (5 atoms): from 5 s (256 k-points, light settings) to 17 s (864 k-points) on 4 vCPUs (Intel Xeon), summing to 45 s.", "r²SCAN+rVV10 relaxation (5 atoms, 338 k-points, 5 steps): 16 s on 4 vCPUs (Intel Xeon).", "r²SCAN+rVV10 single point with band energies (5 atoms, 392 k-points, bands at 180 k-points): 31 s on 4 vCPUs (Intel Xeon).", "Together these used 6.7 vCPU-minutes."]}}